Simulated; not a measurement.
{"formula": "Ba4Hg3Tl", "space_group": "I4/mmm", "property": "electric field gradients and quadrupole couplings", "method": {"name": "r²SCAN", "program": "dft", "known_error": "These runs use's own PAW data, which differ from the ground state's."}, "notes": ["The gradients are for atoms at rest. Vzz is the tensor's principal value of largest size. A coupling is the size of eQVzz/h, for the isotope's tabulated quadrupole moment Q (Stone, IAEA, INDC(NDS)-0833, 2021). A site's number counts its element's sites in the structure's order.", "Spin–orbit coupling is left out, which can move the gradients at and beside Hg and Tl. In our tests it moved some heavy elements' by next to nothing, and Bi's in Bi₂Se₃ by over half."], "caution": "Some of these results are doubtful; see the notes after them.", "values": {"sites": {"Ba": {"Vzz_1e21_V_per_m2": -1.74, "asymmetry": 0.7, "isotope": "137Ba", "quadrupole_coupling_size_MHz": 9.91, "highest_NQR_line_MHz": 5.34}, "Hg1": {"Vzz_1e21_V_per_m2": -4.8, "asymmetry": 0.0, "Vzz_axis": "along c", "isotope": "201Hg", "quadrupole_coupling_size_MHz": 44.9, "highest_NQR_line_MHz": 22.4}, "Hg2": {"Vzz_1e21_V_per_m2": 1.91, "asymmetry": 0.0, "Vzz_axis": "along c", "isotope": "201Hg", "quadrupole_coupling_size_MHz": 17.9, "highest_NQR_line_MHz": 8.95}, "Tl": {"Vzz_1e21_V_per_m2": null}}}, "structure": {"cell": {"a": 5.93, "c": 16.735}, "sites": [["Ba", "8g", 0, 0.5, 0.1262], ["Hg", "2a", 0, 0, 0], ["Hg", "4e", 0, 0, 0.2509], ["Tl", "2b", 0, 0, 0.5]], "relaxed_in": "r²SCAN", "starting_structure": "a calculated one from the Alexandria database"}, "ground_state": {"method": "r²SCAN", "program": "dft", "energy_above_hull_meV_per_atom": 1, "magnetic_order": "none"}, "notes_on_the_results": {"notes": ["In 10²¹ V/m², Vzz comes out as −0.1 (asymmetry 0.00) at Tl. That isn't given as a value, since it changes much with the k-points.", "At Hg1, a coarser mesh of k-points changes the gradient by 6%.", "At Hg2, a coarser mesh of k-points changes the gradient by 16%.", "At Ba, a coarser mesh of k-points may change the gradient by up to a quarter, or by 0.04 × 10²¹ V/m² where it is small.", "We haven't compared a gradient at Hg1 and Hg2 with measurement, so the known error doesn't cover it."]}, "run_times": {"this_property": ["r²SCAN single point with electric field gradients (8 atoms, 1,600 k-points): 74 s on 4 vCPUs (Intel Xeon).", "r²SCAN single point with electric field gradients on a coarser k-mesh as a check (8 atoms, 800 k-points): 78 s on 4 vCPUs (Intel Xeon).", "Together these used 10 vCPU-minutes."]}}